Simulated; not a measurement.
{"formula": "La3Se4", "space_group": "I-43d", "property": "relaxed structure and ground state", "method": {"name": "PBEsol", "program": "dft", "in_general": "The crystal is relaxed with density functional theory in a plane-wave PAW code, using PBEsol, a GGA functional, with spin. DFT starts from a learned potential's guess (PET-MAD or PET-OMat) where that lies near the starting structure, and from the starting structure too where the guess goes far. A few collinear magnetic orders are tried wherever a moment survives, and the relaxation keeps the starting symmetry unless such an order lowers it. All this is at 0 K, for perfectly ordered crystals, without zero-point energy, spin–orbit coupling, a Hubbard U or long-range dispersion forces."}, "structure": {"cell": {"a": 8.948}, "sites": [["La", "12a", 0.375, 0, 0.25], ["Se", "16c", 0.0768, 0.0768, 0.0768]], "relaxed_in": "PBEsol", "starting_structure": "a measured one from the Crystallography Open Database", "before_relaxation": {"space_group": "I-43d", "cell": {"a": 9.06}, "sites": [["La", "12a", 0.375, 0, 0.25], ["Se", "16c", 0.075, 0.075, 0.075]]}}, "values": {"volume_Å3_per_atom": 25.58, "density_g_per_cm3": 6.79, "formation_energy_eV_per_atom": -2.049, "band_gap_eV": 0.0, "magnetic_order": "none"}, "measured": ["Measured at an unlisted temperature: a = 9.060 Å (Solid Compound of Transition Elements, Int. Conference Stuttgart 1979, page 114, 1973; COD 1537932). The relaxed volume is 3.7% smaller. In the measured cell, the relaxed fractional coordinates put every atom within 0.03 Å of its measured place."], "notes_on_the_results": {"notes": ["Relaxed La₃Se₄: space group I-43d, 14 atoms in the primitive cell, 25.58 Å³ per atom, 6.79 g/cm³", "Neighbours: La has 8 Se (4 at 3.03 and 4 at 3.16 Å). Se has 6 La (3 at 3.03 and 3 at 3.16 Å).", "Formation energy: −2.049 eV per atom, from double hcp La (space group P6_3/mmc) and trigonal Se (space group P3_121).", "Magnetism: no moments. No lower state came from starting with parallel or opposed spins.", "Band gap (PBEsol): none, so it is a metal. The density of states at the Fermi level, averaged over about 0.1 eV, is 0.92 per eV per atom."]}, "run_times": {"this_calculation": ["PBEsol single point, 10 runs (14 atoms): from 8 s (5×5×5 k-mesh, light settings) to 53 s (5×5×5 k-mesh, spin-polarised, light settings) on 4 vCPUs, summing to 3.7 min.", "PBEsol single point, 2 runs (28 atoms, spin-polarised, light settings): 23 s (54 k-points) and 42 s (64 k-points) on 16 vCPUs.", "PBEsol relaxation (14 atoms, 5×5×5 k-mesh, 5 steps): 31 s on 4 vCPUs (Intel Xeon).", "PBEsol single point with band energies (14 atoms, 5×5×5 k-mesh, bands at 47 k-points): 37 s on 4 vCPUs (Intel Xeon).", "Together these used 37 vCPU-minutes."]}}